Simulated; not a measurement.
{"formula": "Nd4MnOSe6", "space_group": "P6_3mc", "property": "altermagnetism and spin splitting", "method": {"name": "r²SCAN", "program": "our DFT code", "known_error": "Its classing of a given order agreed with a second analysis for all 137 antiferromagnets in our tests, and r²SCAN overstated the largest splitting by 40% in the one metal that we set against photoemission (Yang et al., arXiv:2405.12575)."}, "notes": ["These values belong to the calculated collinear order, which may well not be the real one, and another order would have others.", "The class leaves out the moments of the 4f electrons that are held in the core, and so holds only while those have no order of their own.", "The remaining notes are on the crystal's structure and ground state.", "Nd is calculated as trivalent, with its 4f electrons held in the core, so their moment and levels are left out. Its PAW file is pslibrary's, regenerated with an added f projector that was set by agreement with VASP.", "r²SCAN can choose the wrong magnetic order, or give one to a crystal that really has none."], "caution": "Some of these results are doubtful; see the notes after them.", "values": {"is_altermagnet_without_4f_moments": true, "largest_spin_moment_within_a_sphere_without_4f_moments_μB": 4.34, "wave_type": "g", "mean_splitting_in_the_top_1_eV_of_filled_states_eV": 0.016, "mean_splitting_in_the_bottom_1_eV_of_empty_states_eV": 0.011, "largest_splitting_in_those_filled_states_eV": 0.115, "is_clearly_below_other_sorts_of_order": false, "best_other_order_less_best_altermagnet_meV_per_magnetic_atom": 0.0}, "structure": {"cell": {"a": 9.671, "c": 7.012}, "sites": [["Nd", "2b", "1/3", "2/3", 0], ["Nd", "6c", 0.2008, 0.7992, 0.454], ["Mn", "2a", 0, 0, 0.2851], ["O", "2b", "1/3", "2/3", 0.3355], ["Se", "6c", 0.1266, 0.8734, 0.0587], ["Se", "6c", 0.4689, 0.5311, 0.7381]], "relaxed_in": "r²SCAN", "starting_structure": "a measured one from the Crystallography Open Database"}, "ground_state": {"method": "r²SCAN", "program": "our DFT code", "energy_above_hull_meV_per_atom": 18, "magnetic_order_without_4f_moments": "antiferromagnetic"}, "notes_on_the_results": {"notes": ["In the calculated order, spins are opposed in all of the Mn–Mn pairs at 3.51 Å. The real crystal's pattern can be another.", "It is an altermagnet, of g-wave type. No translation or inversion takes one spin's atoms to the other's, but a sixfold screw rotation does. So the two spins' bands are split, with a sign that changes across four surfaces through Γ. Of the orders that were searched, the best that isn't an altermagnet lies within 0.5 meV per Mn of it, which is too close to rank. That compares the best order of each sort on the structure and k-points of the search's rougher runs, and so leaves out what each gains by relaxing. The two oppose about the same shares of the near pairs of spins, so a list of orders by those shares may show them as one. An order that alternates from cell to cell is no altermagnet. For each of the 3 distinct ways to double the cell, the one that is most like this order was also run, with no atom moved from this order's own relaxed structure. The lowest of those, which alternates across the (100) planes, lies within 0.5 meV per Mn of it, which is too close to rank. The energy that is given for the best other order counts the lowest of the doubled cells too.", "The splittings leave out spin–orbit coupling, and are between each band and the same band of the other spin at its k-point. A mean splitting is over a mesh of 251 k-points that is skewed to keep off the planes where symmetry allows no splitting. The largest splitting found in the top 1 eV of the filled states is 0.11 eV, between −0.32 and −0.20 eV from the valence top, at a point near k = (0.33, 0, 0.28). Bands are paired in order of energy, which understates a splitting where they cross. Here k is in the reciprocal axes of the conventional cell.", "The remaining notes are on the crystal's structure and ground state.", "Without a U, the gap in r²SCAN of a compound with moments on an open d shell can be several times too narrow."]}, "run_times": {"this_property": ["Our DFT code, r²SCAN single point with band energies (24 atoms, 96 k-points, bands at 125 k-points, spin-polarised): 2.9 min on 16 vCPUs (AMD EPYC).", "Our DFT code, r²SCAN single point, 4 runs (spin-polarised): from 27 s (24 atoms, 4×4×4 k-mesh) to 1.9 min (48 atoms, 32 k-points) on 16 vCPUs (AMD EPYC), summing to 4.8 min.", "Together these used 2.1 vCPU-hours."]}}